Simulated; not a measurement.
{"formula": "Pd5PtCu4", "space_group": "P4/mmm", "property": "Bader charges", "method": {"name": "r²SCAN, with Bader's analysis of the density", "program": "our DFT code", "known_error": "In our tests on over 100 crystals, our DFT code's and VASP's mean charges of an element differed by 0.01 e in the median, and by about 0.3 e at most, in perchlorates, where our DFT code's match a calculation with all the electrons."}, "notes": ["Sites are numbered by element in the order of the structure's list, and are given only where an element's atoms differ by 0.05 e or more.", "A Bader charge is not an oxidation state: in a salt it's usually smaller, and in an alloy it also counts how the atoms share the space.", "Our own script averages the atoms' charges, and gives any maximum of the density on a bond between two like atoms of a non-metal or metalloid to those atoms.", "Electrons between the atoms, as in an electride, count as an atom's unless the density has a maximum there.", "The values leave out spin–orbit coupling."], "caution": "The crystal's structure or ground state is in some doubt; see the notes after the results.", "structure": {"cell": {"a": 2.758, "c": 17.905}, "sites": [["Pd", "1a", 0, 0, 0], ["Pd", "2g", 0, 0, 0.1945], ["Pd", "2g", 0, 0, 0.3886], ["Pt", "1d", 0.5, 0.5, 0.5], ["Cu", "2h", 0.5, 0.5, 0.0972], ["Cu", "2h", 0.5, 0.5, 0.2914]], "relaxed_in": "r²SCAN", "starting_structure": "a calculated one from the Alexandria database"}, "values": {"mean_charges_e": {"Pd": -0.18, "Pt": -0.14, "Cu": 0.25}, "charges_of_unlike_sites_e": {"Pd1": -0.25, "Pd2": -0.25, "Pd3": -0.06}, "mean_basin_volumes_Å3": {"Pd": 15.2, "Pt": 16.4, "Cu": 11.0}}, "ground_state": {"method": "r²SCAN", "program": "our DFT code", "energy_above_hull_meV_per_atom": 21, "magnetic_order": "antiferromagnetic", "kind_of_order_is_decided_in_this_method": false}, "notes_on_the_results": {"notes": ["The remaining notes are on the crystal's structure and ground state.", "The magnetic order is undecided, since the lowest states are too close to rank with confidence. DFT often gives a metal weak moments that the real one lacks, so this one's may not be real.", "The moments vanish in a run with spin–orbit coupling, so the magnetic order that is given may exist only without it."]}, "run_times": {"this_property": ["Our DFT code, r²SCAN single point with Bader charges (20 atoms, 324 k-points, spin-polarised): 80 s on 16 vCPUs (AMD EPYC)."]}}